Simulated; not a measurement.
{"material": "amorphous SiO₂/largely crystalline HfO₂ with an oxide layer of 50% Dy and 50% Sr", "family": "dipole layers between amorphous silica and largely crystalline hafnia", "design": {"dopant": "Dy", "codopant": "Sr", "share": 50}, "added_cations_1e14_per_cm2": {"Dy": 3.63, "Sr": 3.63}, "method": "Learned potentials made this structure. NEP89 quenched the two films, and PET-MAD relaxed them, and then, with every mass set to 25 u, melted the middle of the stack at 5000 K, held it at 3200 K for 4.5 ps, cooled it to 1400 K in 9 ps and then to 100 K, and relaxed it. r²SCAN in our DFT code at 500 eV (PAW, Γ point, dipole correction) then relaxed it for up to 12 steps, towards 0.12 eV/Å. Atoms tagged 0 stayed where the potentials put them, and those tagged 2 moved as one body. The undoped stacks' and crystalline oxides' values were calculated beforehand in our DFT code, with the same PAW files. A threshold shift is the vacuum step of a blank, which is the same stack with a layer of HfO₂, less this stack's. The learned potential is poor for open 4f shells, so it melted Y in place of Dy, and only the DFT relaxation tells the two apart. There Dy is trivalent, with its 4f electrons held in the core, so their levels are left out of the gap.", "check_against_measurements": "This method missed its check: for six elements, differences between mean shifts were 0.32 V off, where 0.25 was allowed and predicting no change gives 0.44. That supports a large change's direction, and not its size. The other quantities are unchecked. Measured with Dy alone, in other stacks: about −0.25 V from a 1 nm cap, of which an unknown share reached the interface (Van Elshocht et al., Journal of Vacuum Science and Technology B 27, 209, 2009). Measured with Sr alone, in other stacks: the most negative of five caps of unknown dose (Kirsch et al., Applied Physics Letters, 2008), whose shifts were 0.25 to 0.6 V in size (Sivasubramani et al., VLSI Symposium 2007).", "limits": "There is no silicon channel, gate metal or fixed charge, and the layer was put at the interface by hand. The potentials have no explicit long-range electrostatics. PET-MAD's energies favour large dipoles more than r²SCAN's do, so it probably exaggerates differences between layers. The slab's free faces can set its gap. The melt's height is fixed by an assumed volume for each oxide, which the added thickness mostly repeats.", "note": "This is one small glass. Its step scatters from glass to glass by 0.6 to 1.2 V, depending on the layer, so only the mean of many is a prediction. A state's shares are as our DFT code divides it among the atoms, and another division would give other shares.", "caution": "Some of these results are doubtful; see the notes after them.", "zero_of_the_shifts": "The blank only adds HfO₂ to HfO₂, which should shift nothing, yet its vacuum step lies 0.26 ± 0.05 V from that of the stack with no layer, for an unknown cause. So the zero of these shifts is unsure by about that much, and those from the blank were mostly more negative than the measured ones.", "threshold_shift_of_all_cells_V": {"mean": -0.905, "standard_error": 0.085, "cells": 127, "mean_from_the_stack_with_no_layer": -0.65}, "r2SCAN": {"vacuum_step_hafnia_less_silica_eV": -0.439, "slab_gap_eV": 3.705, "highest_filled_state_shares": {"Si": 0.0, "O": 0.95, "Hf": 0.05, "Sr": 0.0, "Dy": 0.0}, "lowest_empty_state_shares": {"Si": 0.0, "O": 0.45, "Hf": 0.55, "Sr": 0.0, "Dy": 0.0}, "threshold_shift_V": -0.721, "largest_force_left_eV_per_angstrom": 0.101, "dopants": {"Dy": {"effective_coordination_number": 5.04, "oxygen_bond_angstrom": 2.234, "share_of_its_oxygens_on_Si": 0.47, "share_of_its_oxygens_on_Hf": 0.68}, "Sr": {"effective_coordination_number": 5.4, "oxygen_bond_angstrom": 2.541, "share_of_its_oxygens_on_Si": 0.28, "share_of_its_oxygens_on_Hf": 0.78}}, "Si_O_Si_bridges": 42, "oxygens_on_one_Si": 13, "O_O_bonds": 0}, "structure_from_the_learned_potentials": {"cell_angstrom": [10.5, 10.5, 30.0], "elements": "Si Si O O Si O Si O Si Si O O O O O O Si O O Si O O Si O O O O O Si O O O O Si O O Si Si O O Si O Si Si O O Si Si O O O O O O Si O O O O O O O Si O O Si O Si Si O O Si O O O O O O Hf O Hf O O O Hf O O O O O O O Hf O O Hf O O O Hf O Hf Hf Hf Hf O Hf O Hf Hf O Hf O O O O O Hf O O Hf Hf O O Hf Hf O O O O O O O O O Hf Hf O O O Hf O Hf Hf O Sr O O Dy O O O Sr Dy O O Sr O Dy Sr Dy O", "tags": "010100001110000111011110010011111110011000011100010101100011100111101110222111122111211111221222111121221221211221212112212121111211122211211112111111111111111111", "positions_angstrom": [[4.026, 0.804, 6.388], [6.58, 4.906, 12.162], [7.85, 9.579, 5.542], [7.529, 7.394, 9.992], [6.425, 9.243, 6.3], [7.815, 1.216, 8.756], [9.622, 6.257, 6.218], [5.628, 2.714, 9.036], [4.146, 5.692, 10.883], [0.209, 1.62, 12.756], [9.21, 4.482, 12.167], [0.784, 2.546, 5.698], [5.471, 4.987, 5.749], [0.204, 5.222, 5.517], [9.85, 6.064, 7.836], [4.994, 6.566, 9.804], [6.822, 1.964, 9.87], [1.646, 10.232, 9.919], [6.724, 6.075, 7.81], [6.558, 6.228, 9.436], [10.075, 4.321, 9.692], [2.787, 2.164, 9.188], [9.417, 3.499, 10.894], [9.876, 7.841, 5.871], [8.093, 5.905, 5.708], [3.687, 0.874, 16.1], [2.8, 4.302, 5.637], [1.184, 4.244, 7.71], [8.639, 8.219, 10.846], [4.306, 1.443, 13.32], [1.362, 6.275, 9.628], [1.335, 0.46, 12.51], [6.836, 3.661, 13.111], [4.036, 3.26, 9.092], [6.834, 5.002, 10.505], [3.598, 0.368, 7.922], [8.024, 10.09, 8.666], [1.273, 6.925, 11.172], [4.971, 5.294, 12.246], [4.524, 2.376, 6.232], [1.084, 0.961, 6.001], [5.212, 10.276, 5.916], [9.383, 9.387, 6.112], [5.011, 0.48, 12.179], [10.02, 7.368, 10.941], [0.599, 2.802, 13.779], [1.238, 4.073, 6.098], [2.177, 0.593, 8.711], [4.113, 4.438, 7.889], [7.882, 2.874, 16.213], [6.049, 7.687, 5.902], [3.705, 4.207, 10.379], [2.629, 0.649, 5.52], [8.518, 9.667, 10.146], [7.137, 1.412, 16.289], [6.734, 9.429, 7.902], [9.28, 9.691, 7.717], [1.032, 0.646, 7.588], [5.937, 1.172, 11.014], [7.978, 2.804, 10.608], [2.94, 6.532, 11.483], [10.432, 10.447, 5.419], [4.257, 4.004, 6.332], [5.923, 9.857, 12.846], [4.588, 7.476, 14.193], [2.109, 10.012, 11.456], [6.585, 1.427, 17.854], [0.467, 5.274, 8.73], [4.463, 1.734, 14.953], [1.651, 8.493, 11.777], [3.701, 10.246, 11.499], [6.55, 6.152, 6.215], [5.526, 9.802, 23.769], [7.992, 8.383, 22.426], [2.976, 9.926, 23.882], [8.343, 8.436, 12.44], [9.332, 1.037, 13.407], [0.243, 1.226, 21.844], [9.433, 6.443, 13.133], [10.499, 9.954, 23.925], [9.828, 1.38, 23.572], [9.221, 4.822, 18.346], [0.241, 8.235, 21.864], [9.575, 10.004, 19.748], [9.595, 4.717, 23.439], [7.393, 8.271, 14.991], [9.275, 1.971, 18.81], [9.519, 6.601, 20.099], [6.686, 5.081, 18.045], [0.294, 4.789, 21.806], [3.088, 6.584, 23.81], [8.016, 4.531, 22.255], [5.409, 1.507, 19.814], [0.591, 3.042, 23.719], [8.461, 6.409, 23.9], [6.748, 9.988, 22.199], [3.949, 8.239, 17.776], [1.487, 0.844, 17.959], [4.27, 10.49, 19.069], [6.296, 8.024, 13.476], [5.556, 1.327, 21.963], [5.103, 8.636, 19.506], [4.231, 8.266, 23.32], [1.921, 3.038, 22.193], [2.827, 6.63, 18.467], [2.744, 8.293, 21.906], [1.632, 9.989, 22.276], [9.253, 8.021, 17.984], [4.283, 1.08, 23.573], [0.426, 1.108, 19.628], [4.061, 5.116, 17.94], [9.653, 8.058, 23.477], [0.401, 6.469, 23.781], [6.836, 6.369, 20.352], [2.821, 4.831, 21.965], [1.381, 5.14, 18.042], [5.808, 1.77, 24.581], [5.288, 4.869, 19.646], [1.499, 9.913, 20.261], [8.678, 2.989, 24.281], [6.957, 6.358, 22.382], [0.276, 4.908, 19.69], [8.067, 0.899, 22.851], [1.188, 3.032, 20.082], [4.35, 4.967, 23.474], [7.972, 6.581, 18.756], [4.248, 6.745, 19.886], [6.661, 10.249, 20.151], [1.538, 6.549, 20.132], [3.507, 3.044, 23.644], [5.368, 8.485, 21.596], [5.402, 4.917, 21.786], [7.25, 6.25, 12.828], [5.579, 6.796, 23.757], [2.761, 1.175, 22.052], [1.714, 6.493, 22.212], [7.911, 3.29, 18.278], [6.735, 3.157, 19.884], [6.039, 4.322, 24.261], [4.192, 3.048, 19.617], [2.722, 9.869, 17.214], [10.347, 7.872, 14.27], [0.168, 8.311, 19.632], [6.868, 2.836, 23.341], [6.052, 1.348, 15.138], [2.484, 4.235, 13.436], [9.302, 5.325, 14.734], [2.054, 9.182, 15.56], [2.377, 7.71, 14.07], [1.435, 8.19, 18.065], [6.682, 8.195, 18.402], [4.065, 3.281, 15.209], [2.737, 3.048, 17.546], [9.013, 9.566, 14.387], [2.393, 5.948, 15.228], [10.442, 2.287, 11.286], [4.92, 5.573, 15.744], [8.222, 0.225, 16.208], [8.753, 3.341, 14.124], [0.162, 6.527, 16.349], [8.032, 9.942, 18.321], [0.875, 6.066, 12.529]]}, "structure_after_r2SCAN": {"cell_angstrom": [10.5, 10.5, 30.0], "elements": "Si Si O O Si O Si O Si Si O O O O O O Si O O Si O O Si O O O O O Si O O O O Si O O Si Si O O Si O Si Si O O Si Si O O O O O O Si O O O O O O O Si O O Si O Si Si O O Si O O O O O O Hf O Hf O O O Hf O O O O O O O Hf O O Hf O O O Hf O Hf Hf Hf Hf O Hf O Hf Hf O Hf O O O O O Hf O O Hf Hf O O Hf Hf O O O O O O O O O Hf Hf O O O Hf O Hf Hf O Sr O O Dy O O O Sr Dy O O Sr O Dy Sr Dy O", "tags": "010100001110000111011110010011111110011000011100010101100011100111101110222111122111211111221222111121221221211221212112212121111211122211211112111111111111111111", "positions_angstrom": [[4.026, 0.804, 6.388], [6.647, 4.872, 12.125], [7.85, 9.579, 5.542], [7.58, 7.364, 9.985], [6.425, 9.243, 6.3], [7.815, 1.216, 8.756], [9.622, 6.257, 6.218], [5.628, 2.714, 9.036], [4.198, 5.678, 10.874], [0.271, 1.552, 12.654], [9.246, 4.405, 12.12], [0.784, 2.546, 5.698], [5.471, 4.987, 5.749], [0.204, 5.222, 5.517], [9.85, 6.064, 7.836], [5.036, 6.554, 9.797], [6.822, 1.951, 9.855], [1.682, 10.159, 9.875], [6.724, 6.075, 7.81], [6.596, 6.214, 9.429], [10.066, 4.306, 9.659], [2.786, 2.16, 9.203], [9.442, 3.439, 10.842], [9.876, 7.841, 5.871], [8.093, 5.905, 5.708], [3.92, 0.69, 16.004], [2.8, 4.302, 5.637], [1.184, 4.244, 7.71], [8.719, 8.185, 10.802], [4.39, 1.312, 13.242], [1.44, 6.231, 9.584], [1.42, 0.415, 12.438], [6.868, 3.643, 13.104], [4.038, 3.258, 9.09], [6.88, 4.969, 10.468], [3.598, 0.368, 7.922], [8.024, 10.09, 8.666], [1.31, 6.876, 11.123], [5.038, 5.266, 12.219], [4.524, 2.376, 6.232], [1.084, 0.961, 6.001], [5.212, 10.276, 5.916], [9.383, 9.387, 6.112], [5.067, 0.355, 12.095], [10.094, 7.324, 10.829], [0.662, 2.732, 13.673], [1.238, 4.073, 6.098], [2.177, 0.593, 8.711], [4.113, 4.438, 7.889], [8.064, 2.72, 16.098], [6.049, 7.687, 5.902], [3.723, 4.196, 10.386], [2.629, 0.649, 5.52], [8.53, 9.645, 10.136], [7.316, 1.258, 16.158], [6.734, 9.429, 7.902], [9.28, 9.691, 7.717], [1.032, 0.646, 7.588], [5.951, 1.1, 10.947], [7.984, 2.767, 10.61], [2.999, 6.528, 11.472], [10.432, 10.447, 5.419], [4.257, 4.004, 6.332], [5.992, 9.733, 12.725], [4.785, 7.361, 14.175], [2.159, 9.928, 11.403], [6.765, 1.249, 17.708], [0.467, 5.274, 8.73], [4.628, 1.588, 14.859], [1.664, 8.434, 11.75], [3.754, 10.12, 11.427], [6.55, 6.152, 6.215], [5.828, 9.605, 23.593], [8.294, 8.186, 22.25], [3.279, 9.729, 23.706], [8.493, 8.374, 12.409], [9.412, 0.945, 13.303], [0.546, 1.039, 21.671], [9.529, 6.334, 13.102], [10.802, 9.757, 23.749], [10.13, 1.182, 23.396], [9.485, 4.607, 18.221], [0.538, 8.023, 21.69], [9.821, 9.801, 19.618], [9.897, 4.52, 23.263], [7.616, 8.223, 14.931], [9.495, 1.724, 18.629], [9.79, 6.418, 19.928], [6.949, 4.891, 17.873], [0.598, 4.596, 21.633], [3.39, 6.386, 23.634], [8.318, 4.334, 22.079], [5.659, 1.312, 19.66], [0.894, 2.845, 23.543], [8.763, 6.212, 23.724], [7.05, 9.79, 22.023], [4.208, 8.057, 17.61], [1.704, 0.647, 17.804], [4.51, 10.298, 18.93], [6.461, 7.975, 13.465], [5.858, 1.13, 21.787], [5.368, 8.453, 19.342], [4.533, 8.069, 23.144], [2.223, 2.841, 22.017], [3.104, 6.443, 18.299], [3.046, 8.096, 21.73], [1.935, 9.792, 22.1], [9.508, 7.853, 17.823], [4.585, 0.882, 23.397], [0.659, 0.911, 19.474], [4.317, 4.909, 17.78], [9.955, 7.861, 23.301], [0.703, 6.272, 23.605], [7.119, 6.164, 20.178], [3.124, 4.634, 21.789], [1.642, 4.955, 17.876], [6.111, 1.573, 24.405], [5.558, 4.676, 19.488], [1.762, 9.715, 20.083], [8.981, 2.792, 24.105], [7.259, 6.161, 22.206], [0.556, 4.721, 19.526], [8.369, 0.702, 22.675], [1.446, 2.835, 19.89], [4.653, 4.77, 23.298], [8.236, 6.39, 18.588], [4.527, 6.551, 19.713], [6.922, 10.062, 19.973], [1.82, 6.355, 19.959], [3.809, 2.846, 23.468], [5.672, 8.283, 21.423], [5.708, 4.714, 21.616], [7.349, 6.2, 12.781], [5.882, 6.598, 23.581], [3.063, 0.978, 21.876], [2.017, 6.296, 22.036], [8.169, 3.096, 18.146], [6.994, 2.961, 19.735], [6.341, 4.125, 24.085], [4.448, 2.864, 19.499], [2.947, 9.676, 17.088], [10.534, 7.705, 14.196], [0.429, 8.123, 19.472], [7.17, 2.639, 23.165], [6.238, 1.254, 14.99], [2.602, 4.077, 13.333], [9.384, 5.196, 14.676], [2.27, 9.048, 15.409], [2.593, 7.571, 13.942], [1.69, 7.989, 17.892], [6.941, 8.005, 18.251], [4.18, 3.117, 15.12], [2.962, 2.843, 17.462], [9.275, 9.459, 14.319], [2.573, 5.791, 15.065], [10.475, 2.218, 11.186], [5.154, 5.347, 15.585], [8.428, 0.101, 16.07], [8.817, 3.214, 14.03], [0.398, 6.343, 16.227], [8.286, 9.762, 18.168], [0.924, 5.932, 12.412]]}, "notes_on_the_results": {"known_limit": "Where our DFT code holds a lanthanide's 4f shell in the core, it uses pslibrary's PAW files with an added f projector. That projector was set by agreement with VASP, so a repeat in VASP isn't wholly independent. "}, "run_times": ["melt and quench of 2 cells with the learned potential PET-MAD, 64 runs (162 atoms): 2,756 to 5,917 s each on 4 vCPUs (AMD EPYC, Intel Xeon).", "r²SCAN relaxation in our DFT code, 128 runs (162 atoms): 117 to 657 s each on 16 vCPUs (AMD EPYC, Intel Xeon).", "HSE06 single point in our DFT code, 3 runs (162 atoms): 577 to 1,061 s each on 16 vCPUs (AMD EPYC, Intel Xeon)."]}